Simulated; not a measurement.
{"series": "Responses to fields and strains: HfO2 with n Sr on cation sites and n anion vacancies, in a cell of 32 formula units, as a (001) film at 0% strain", "what_changes": "the number n", "about": "These values are gathered from the members' own records, and the series may have further members that aren't given here. A pair of members is compared in the methods that have both. The methods disagree on it if two put it in opposite orders, each by more than any stated margin, and it's otherwise too close to tell if one is within that margin. Signs are counted likewise. A percentage is null where the mean size is within the margin. Agreement between methods doesn't show that they're right.", "quantities": [{"quantity": "the polar phase's static permittivity normal to the film", "methods_and_checks": ["DFT, for one domain at 0 K, from structures that the learned potential PET-MAD proposed. Each functional has its own relaxations. Against measurements, the static permittivity of stress-free cells in r²SCAN+rVV10 had errors of −31 to +145% (8 values) in HfO2 and its alloys and −11 to +27% (6 values) in ZrO2 and its alloys."], "members": [{"member": "n = 0 (Hf32O64)", "r²SCAN+rVV10": 21.3, "r²SCAN": 22.0, "PBEsol": 22.2, "LDA": 20.9}, {"member": "n = 1 (Hf31SrO63)", "r²SCAN+rVV10": 22.0, "r²SCAN": 22.7, "PBEsol": 22.9, "LDA": 21.6}, {"member": "n = 2 (Hf30Sr2O62)", "r²SCAN+rVV10": 22.5, "r²SCAN": 23.2, "PBEsol": 23.5, "LDA": 22.1}], "agreement": {"margin": 0.2, "all methods": {"on_each_member's_sign": {"agree": 3, "disagree": 0}, "on_each_pair's_order": {"agree": 3, "disagree": 0}}, "r²SCAN against r²SCAN+rVV10": {"on_each_member's_sign": {"agree": 3, "disagree": 0}, "on_each_pair's_order": {"agree": 3, "disagree": 0}, "mean_difference": 0.7, "mean_absolute_difference_as_percent_of_the_mean_size": 3.2, "mean_absolute_difference_in_changes_between_members_as_percent_of_their_mean_size": 0.0}, "PBEsol against r²SCAN+rVV10": {"on_each_member's_sign": {"agree": 3, "disagree": 0}, "on_each_pair's_order": {"agree": 3, "disagree": 0}, "mean_difference": 0.933, "mean_absolute_difference_as_percent_of_the_mean_size": 4.3, "mean_absolute_difference_in_changes_between_members_as_percent_of_their_mean_size": 8.3}, "LDA against r²SCAN+rVV10": {"on_each_member's_sign": {"agree": 3, "disagree": 0}, "on_each_pair's_order": {"agree": 3, "disagree": 0}, "mean_difference": -0.4, "mean_absolute_difference_as_percent_of_the_mean_size": 1.8, "mean_absolute_difference_in_changes_between_members_as_percent_of_their_mean_size": 0.0}}}, {"quantity": "the polar phase's e33, in C/m²", "methods_and_checks": ["DFT, for one domain at 0 K, from structures that the learned potential PET-MAD proposed. Each functional has its own relaxations. Signs are for an axis along the polarisation, as counted from the fluorite structure. This quantity wasn't checked against measurements in HfO2 or ZrO2."], "members": [{"member": "n = 0 (Hf32O64)", "r²SCAN+rVV10": -1.4, "r²SCAN": -1.28, "PBEsol": -1.34, "LDA": -1.47}, {"member": "n = 1 (Hf31SrO63)", "r²SCAN": -1.27, "PBEsol": -1.32, "LDA": -1.46}, {"member": "n = 2 (Hf30Sr2O62)", "r²SCAN": -1.26, "PBEsol": -1.3, "LDA": -1.47}]}, {"quantity": "the polar phase's d33 with its plane clamped, in pm/V", "methods_and_checks": ["DFT, for one domain at 0 K, from structures that the learned potential PET-MAD proposed. Each functional has its own relaxations. Signs are for an axis along the polarisation, as counted from the fluorite structure. This quantity wasn't checked against measurements in HfO2 or ZrO2."], "members": [{"member": "n = 0 (Hf32O64)", "r²SCAN+rVV10": -3.42, "r²SCAN": -3.11, "PBEsol": -3.42, "LDA": -3.64}, {"member": "n = 1 (Hf31SrO63)", "r²SCAN+rVV10": -3.59, "r²SCAN": -3.25, "PBEsol": -3.55, "LDA": -3.82}, {"member": "n = 2 (Hf30Sr2O62)", "r²SCAN": -3.47, "PBEsol": -3.75, "LDA": -4.06}]}, {"quantity": "the tetragonal phase's static permittivity normal to the film, with its fourfold axis in the film's plane", "methods_and_checks": ["DFT, for one domain at 0 K, from structures that the learned potential PET-MAD proposed. Each functional has its own relaxations. Against measurements, the static permittivity of stress-free cells in r²SCAN+rVV10 had errors of −31 to +145% (8 values) in HfO2 and its alloys and −11 to +27% (6 values) in ZrO2 and its alloys."], "members": [{"member": "n = 0 (Hf32O64)", "r²SCAN+rVV10": 127.6, "r²SCAN": 194.8, "PBEsol": 144.3, "LDA": 93.1}, {"member": "n = 2 (Hf30Sr2O62)", "note": "In every method the tetragonal cell has distorted with the cell's own period, and only 31 to 36% of the Hf and Zr that could have eight bonds keep them. That can halve its permittivity.", "r²SCAN+rVV10": 27.6, "r²SCAN": 29.0, "PBEsol": 30.1, "LDA": 27.9}], "agreement": {"margin": 0.9, "all methods": {"on_each_member's_sign": {"agree": 2, "disagree": 0}, "on_each_pair's_order": {"agree": 1, "disagree": 0}}, "r²SCAN against r²SCAN+rVV10": {"on_each_member's_sign": {"agree": 2, "disagree": 0}, "on_each_pair's_order": {"agree": 1, "disagree": 0}, "mean_difference": 34.3, "mean_absolute_difference_as_percent_of_the_mean_size": 44.2, "mean_absolute_difference_in_changes_between_members_as_percent_of_their_mean_size": 65.8}, "PBEsol against r²SCAN+rVV10": {"on_each_member's_sign": {"agree": 2, "disagree": 0}, "on_each_pair's_order": {"agree": 1, "disagree": 0}, "mean_difference": 9.6, "mean_absolute_difference_as_percent_of_the_mean_size": 12.4, "mean_absolute_difference_in_changes_between_members_as_percent_of_their_mean_size": 14.2}, "LDA against r²SCAN+rVV10": {"on_each_member's_sign": {"agree": 2, "disagree": 0}, "on_each_pair's_order": {"agree": 1, "disagree": 0}, "mean_difference": -17.1, "mean_absolute_difference_as_percent_of_the_mean_size": 22.4, "mean_absolute_difference_in_changes_between_members_as_percent_of_their_mean_size": 34.8}}}, {"quantity": "the monoclinic phase's static permittivity normal to the film, with its long axis (when stress-free) along the film's normal and its twofold axis in the film's plane", "methods_and_checks": ["DFT, for one domain at 0 K, from structures that the learned potential PET-MAD proposed. Each functional has its own relaxations. Against measurements, the static permittivity of stress-free cells in r²SCAN+rVV10 had errors of −31 to +145% (8 values) in HfO2 and its alloys and −11 to +27% (6 values) in ZrO2 and its alloys."], "members": [{"member": "n = 0 (Hf32O64)", "r²SCAN+rVV10": 14.5, "r²SCAN": 14.9, "PBEsol": 15.2, "LDA": 14.5}, {"member": "n = 1 (Hf31SrO63)", "r²SCAN+rVV10": 14.9, "r²SCAN": 15.3, "PBEsol": 15.6, "LDA": 14.7}, {"member": "n = 2 (Hf30Sr2O62)", "r²SCAN+rVV10": 15.5, "r²SCAN": 16.0, "PBEsol": 16.4, "LDA": 15.2}], "agreement": {"margin": 0.2, "all methods": {"on_each_member's_sign": {"agree": 3, "disagree": 0}, "on_each_pair's_order": {"agree": 2, "disagree": 0, "too_close_to_tell": 1}}, "r²SCAN against r²SCAN+rVV10": {"on_each_member's_sign": {"agree": 3, "disagree": 0}, "on_each_pair's_order": {"agree": 3, "disagree": 0}, "mean_difference": 0.433, "mean_absolute_difference_as_percent_of_the_mean_size": 2.9, "mean_absolute_difference_in_changes_between_members_as_percent_of_their_mean_size": 10.0}, "PBEsol against r²SCAN+rVV10": {"on_each_member's_sign": {"agree": 3, "disagree": 0}, "on_each_pair's_order": {"agree": 3, "disagree": 0}, "mean_difference": 0.767, "mean_absolute_difference_as_percent_of_the_mean_size": 5.1, "mean_absolute_difference_in_changes_between_members_as_percent_of_their_mean_size": 20.0}, "LDA against r²SCAN+rVV10": {"on_each_member's_sign": {"agree": 3, "disagree": 0}, "on_each_pair's_order": {"agree": 2, "disagree": 0, "too_close_to_tell": 1}, "mean_difference": -0.167, "mean_absolute_difference_as_percent_of_the_mean_size": 1.1, "mean_absolute_difference_in_changes_between_members_as_percent_of_their_mean_size": 30.0}}}]}